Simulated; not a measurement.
{"formula": "La2Cu2Zn15", "space_group": "R-3m", "property": "optical response and colour of a metal", "method": {"name": "r²SCAN", "program": "dft", "known_error": "In our tests on 21 metals, its reflectance near 633 nm missed the measured one by 4 percentage points in the median, but by 19 to 28 in copper, TiN and AuAl₂, and in an earlier test by 38 in VN."}, "notes": ["The spectrum is that of independent particles, without local fields or spin–orbit coupling. The free electrons' damping isn't calculated, but taken as 0.1 eV. The transitions between bands are smeared by 0.1 eV, and their lifetimes, which would smooth peaks and dips, are left out.", "A reflectance is a flat surface's at normal incidence, and the colour is that of its mirror reflection in daylight. They and ε are means over polarisations. The film is free-standing and has that mean ε, and the sunlight is AM1.5G. The sphere is far smaller than the wavelength, and a value for a range is a mean over photon energy. The dip is the lowest clear local minimum from 390 to 750 nm, and its place is only rough.", "r²SCAN misplaces the f levels of La, so the transitions from or to them are unreliable.", "The lowest plasmon is taken as the first energy at which ε₁ rises through zero with an ε₂ under 2, or under 5 if that zero is sharp. The strongest peak of energy loss can lie far higher. Over 8 eV ε₁ often grazes zero, so the plasmon can be many eV wide, and another zero could have counted. Its energy hasn't been tested against measurement."], "structure": {"cell": {"a": 8.953, "c": 13.164}, "sites": [["La", "6c", 0, 0, 0.3374], ["Cu", "6c", 0, 0, 0.099], ["Zn", "9d", 0.5, 0, 0.5], ["Zn", "18f", 0.2827, 0, 0], ["Zn", "18h", 0.1662, 0.8338, 0.489]], "relaxed_in": "r²SCAN", "starting_structure": "a calculated one from the Alexandria database"}, "values": {"unscreened_plasma_energy_of_free_electrons_eV": 3.69, "least_unscreened_plasma_energy_over_polarisations_eV": 3.55, "polarisation_of_plasmon_and_onset": "none, as they are those of the mean ε", "lowest_plasmon_eV": 12.47, "interband_onset_eV": null, "reflectance_percent": {"450 nm": 65, "550 nm": 65, "633 nm": 62, "650 nm": 62}, "permittivity_at_633_nm": {"ε1": -5.6, "ε2": 26}, "dip_in_reflectance": {"wavelength_nm": 620, "reflectance_percent": 62}, "interband_ε2": {"0.5 eV": 124, "0.75 eV": 61, "1 eV": 44, "1.25 eV": 36, "1.5 eV": 30, "2 eV": 26, "3 eV": 11, "5 eV": 6.6}, "plasmonic_quality_−ε1/ε2_at_633_nm": 0.22, "colour_CIELAB": {"L*": 84, "a*": -2, "b*": -1, "C*": 2}, "sunlight_absorbed_by_an_opaque_piece_percent": 33, "daylight_through_a_10_nm_film_percent": 16, "width_of_hyperbolic_range_eV": 0.0, "absorption_of_a_small_sphere_in_water_um2_per_um3": {"400 to 700 nm": 13, "700 to 1350 nm": 4.1}, "mean_interband_ε2_from_800_to_2500_nm": 52}, "ground_state": {"method": "r²SCAN", "program": "dft", "energy_above_hull_meV_per_atom": 34, "magnetic_order": "none"}, "notes_on_the_results": {"notes": ["The free electrons' plasma energy is 3.69 eV (3.6 across c and 3.9 along c). With the transitions between bands, the lowest plasmon lies at 12.47 eV, where the mean ε₁ rises through zero and ε₂, with the free electrons' part, is 0.78.", "The mean ε₂ of the transitions between bands is already over 1 at 0.3 eV, the lowest energy that is looked at, so no onset is given. A clear window, in which it stays under 1 just above the plasmon, is looked for only where the plasmon lies under 5 eV.", "The absorption of a small sphere of it in water has no strong, clear peak between 0.5 and 5 eV, but rises to 71 μm² per μm³ by 5 eV. The sphere's plasmon needs ε₁ near −3.5 and a small ε₂."]}, "run_times": {"this_property": ["r²SCAN single point with independent-particle optics (19 atoms, 200 k-points, 237 bands, k·p interpolation between the k-points): 4.0 min on 4 vCPUs (AMD EPYC)."]}}